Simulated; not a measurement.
{"formula": "Cu3AuGe", "space_group": "Cmcm", "property": "Bader charges", "method": {"name": "r²SCAN, with Bader's analysis of the density", "program": "our DFT code", "known_error": "In our tests on over 100 crystals, our DFT code's and VASP's mean charges of an element differed by 0.01 e in the median, and by about 0.3 e at most, in perchlorates, where our DFT code's match a calculation with all the electrons."}, "notes": ["Sites are numbered by element in the order of the structure's list, and are given only where an element's atoms differ by 0.05 e or more.", "A Bader charge is not an oxidation state: in a salt it's usually smaller, and in an alloy it also counts how the atoms share the space.", "Our own script averages the atoms' charges, and gives any maximum of the density on a bond between two like atoms of a non-metal or metalloid to those atoms.", "Electrons between the atoms, as in an electride, count as an atom's unless the density has a maximum there.", "The values leave out spin–orbit coupling."], "structure": {"cell": {"a": 3.899, "b": 13.075, "c": 5.408}, "sites": [["Cu", "4c", 0, 0.2024, 0.25], ["Cu", "8f", 0, 0.3817, 0.5028], ["Au", "4c", 0, 0.0064, 0.25], ["Ge", "4c", 0, 0.8082, 0.25]], "relaxed_in": "r²SCAN", "starting_structure": "a calculated one from the Alexandria database"}, "values": {"mean_charges_e": {"Cu": 0.15, "Au": -0.44, "Ge": -0.01}, "charges_of_unlike_sites_e": {"Cu1": 0.03, "Cu2": 0.21}, "mean_basin_volumes_Å3": {"Cu": 11.7, "Au": 18.9, "Ge": 14.8}}, "ground_state": {"method": "r²SCAN", "program": "our DFT code", "energy_above_hull_meV_per_atom": 89, "magnetic_order": "none"}, "run_times": {"this_property": ["Our DFT code, r²SCAN single point with Bader charges (10 atoms, 756 k-points): 36 s on 4 vCPUs (AMD EPYC)."]}}